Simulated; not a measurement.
{"formula": "InSb2Se4Br", "space_group": "C2/m", "property": "relaxed structure and ground state", "method": {"name": "revPBE", "program": "dft", "in_general": "The crystal is relaxed with density functional theory in a plane-wave PAW code, using revPBE, a GGA functional, with spin. DFT starts from a learned potential's guess (PET-MAD or PET-OMat) where that lies near the starting structure, and from the starting structure too where the guess goes far. A few collinear magnetic orders are tried wherever a moment survives, and the relaxation keeps the starting symmetry unless such an order lowers it. All this is at 0 K, for perfectly ordered crystals, without zero-point energy, spin–orbit coupling, a Hubbard U or long-range dispersion forces."}, "caution": "Some of these results are doubtful; see the notes after them.", "values": {"volume_Å3_per_atom": 43.12, "density_g_per_cm3": 3.63, "formation_energy_eV_per_atom": -0.398, "band_gap_eV": 1.25, "least_direct_gap_eV": 1.29, "magnetic_order": "none"}, "structure": {"cell": {"a": 26.631, "b": 4.09, "c": 18.603, "beta": 137.09}, "sites": [["In", "4i", 0.1664, 0, 0.4041], ["Sb", "4i", 0.23, 0, 0.0741], ["Sb", "4i", 0.4596, 0, 0.1753], ["Se", "4i", 0.0323, 0, 0.1835], ["Se", "4i", 0.161, 0, 0.88], ["Se", "4i", 0.2789, 0, 0.6187], ["Se", "4i", 0.3584, 0, 0.9596], ["Br", "4i", 0.4098, 0, 0.5822]], "relaxed_in": "revPBE", "starting_structure": "a measured one from the Crystallography Open Database", "before_relaxation": {"space_group": "C2/m", "cell": {"a": 20.772, "b": 4.002, "c": 11.939, "beta": 118.14}, "sites": [["In", "4i", 0.1627, 0, 0.44], ["Sb", "4i", 0.2023, 0, 0.092], ["Sb", "4i", 0.4529, 0, 0.2226], ["Se", "4i", 0.0384, 0, 0.2147], ["Se", "4i", 0.1798, 0, 0.859], ["Se", "4i", 0.2879, 0, 0.6554], ["Se", "4i", 0.4028, 0, 0.9772], ["Br", "4i", 0.3956, 0, 0.4654]]}}, "measured": ["The calculation began from the structure of COD 4001461 (Wang and Hwu, Chemistry of Materials, 2007, doi:10.1021/cm701995d)."], "notes_on_the_results": {"notes": ["Relaxed InSb₂Se₄Br: space group C2/m, 16 atoms in the primitive cell, 43.12 Å³ per atom, 3.63 g/cm³", "Neighbours: In has 4 Se (3 at 2.72 and 1 at 2.85 Å) and 2 Br at 3.02 Å [InSe₄Br₂ octahedron, angles 85 to 98°]. Sb1 has 5 Se (1 at 2.59, 2 at 2.82 and 2 at 3.12 Å). Sb2 has 5 Se (3 at 2.74 and 2 at 3.27 Å) and 1 Br at 3.08 Å. Se1 has 2 Sb at 2.74 Å and 1 In at 2.85 Å. Se2 has 5 Sb (1 at 2.59, 2 at 3.12 and 2 at 3.27 Å). Se3 has 3 In at 2.72 Å. Se4 has 3 Sb (1 at 2.74 and 2 at 2.82 Å). Br has 2 In at 3.02 Å and 1 Sb at 3.08 Å. The shortest In–In distance is 3.67 Å.", "The strongest bonds, judged by their lengths, form layers, and the shortest contact between those is Se–Se at 5.00 Å.", "DFT ends in this structure from a learned potential's guess, which lay near the starting structure.", "Formation energy: −0.398 eV per atom, from tetragonal In (space group I4/mmm), rhombohedral Sb (space group R-3m), trigonal Se (space group P3_121) and solid Br₂ (space group Cmce).", "Magnetism: no moments survive from a start with parallel spins.", "Band gap (revPBE): 1.25 eV, indirect, from a point near k = (0, 0.07, 0.33) to the zone-boundary point k = (0, 0, 0.5). At their nearest, the two edges' k-points lie 0.13 Å⁻¹ apart. The least direct gap is 1.29 eV, at the zone-boundary point k = (0, 0, 0.5). Here k is in the reciprocal axes of the conventional cell."], "on_the_method": {"caveats": ["Its layers, chains or molecules are all but unbound in this functional, so its volume probably depends on where the relaxation stopped."]}}, "run_times": {"this_calculation": ["revPBE single point (16 atoms, 24 k-points, spin-polarised): 39 s on 4 vCPUs (Intel Xeon).", "revPBE relaxation (16 atoms, 24 k-points, 22 steps): 3.6 min on 4 vCPUs (Intel Xeon).", "revPBE relaxation, 2 runs (16 atoms): 10 s (81 k-points, 2 steps) and 55 s (24 k-points, 11 steps) on 16 vCPUs.", "revPBE single point with band energies, 2 runs (16 atoms, 24 k-points): 15 s (bands at 38 k-points) and 17 s (bands at 27 k-points) on 16 vCPUs (Intel Xeon).", "revPBE single point with band energies (16 atoms, 24 k-points, bands at 15 k-points): 27 s on 4 vCPUs (Intel Xeon).", "Together these used 45 vCPU-minutes."]}}